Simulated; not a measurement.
{"formula": "Rb5Tl9", "space_group": "P-62m", "property": "orbital make-up of the electronic states", "method": {"name": "r²SCAN, with Löwdin's projections of the states", "program": "our DFT code", "known_error": "In our tests on 61 crystals, our DFT code and VASP agreed within 0.05 eV on a centre and 1 point on a share nine times in ten, but another choice of orbitals often changes a share by 10 to 60% of itself, and typically moves a centre by 0.1 eV, or by 0.3 for an early metal's d and 0.7 for a metal's p."}, "notes": ["Our DFT code projects the states on free atoms' orbitals, made orthogonal by Löwdin's method, and our own script averages over energy, so counts and shares are approximate.", "A shell's centre is the mean energy of the middle 80% of its filled states, over all its element's atoms, and its marks are the means around their 10% and 90% points. Its count includes its share of the bonds, so a formally empty shell has one too.", "Energies are from the Fermi level, and states are counted down to −17 eV. A shell may have gaps between its marks, so its centre is a mean and needn't be a level. Weight in a distant band can pull a mark far out, and the centre too.", "Densities of states are of both spins, and are converged to about 5%, except beside narrow peaks and in dips. Those at the Fermi level are averaged over about 0.1 eV, so beside a steep edge they take in its tail.", "The empty d shell of Rb isn't projected on, though those of Ca, Sr and Ba are. So the other atoms' figures take in part of that weight, and can read up to about a fifth higher than they would beside one of those three.", "The rest of the states lies in shells that aren't named, such as most elements' outer s, or in no orbital, as between the atoms. Most metals' empty p shells aren't projected on, so their neighbours' counts and shares take in part of that weight.", "These states are calculated without spin–orbit coupling, which would split Rb 4p and Tl 6p."], "values": {"filled_shells": {"Rb 4p": {"electrons_per_atom": 6.0, "centre_eV": -13.21, "lower_mark_eV": -13.4, "upper_mark_eV": -13.0}, "Tl 6s": {"electrons_per_atom": 1.5, "centre_eV": -6.04, "lower_mark_eV": -8.7, "upper_mark_eV": -3.6}, "Tl 6p": {"electrons_per_atom": 1.9, "centre_eV": -2.35, "lower_mark_eV": -8.2, "upper_mark_eV": -0.4}}, "states_at_the_fermi_level_per_eV_per_atom": 0.44, "mean_states_per_eV_per_atom_in_ranges_from_the_fermi_level": {"−1.5 to 0 eV": 0.56, "−0.3 to 0 eV": 0.44, "0 to 0.3 eV": 0.38, "0 to 1.5 eV": 0.54}, "shares_at_the_fermi_level_percent": {"Tl 6p": 77, "Tl 6s": 11, "the rest": 13}, "states_at_the_fermi_level_per_eV_per_atom_of_its_element": {"Tl 6s": 0.071, "Tl 6p": 0.52}}, "structure": {"cell": {"a": 10.425, "c": 17.834}, "sites": [["Rb", "1a", 0, 0, 0], ["Rb", "2d", "1/3", "2/3", 0.5], ["Rb", "6i", 0.2743, 0, 0.1857], ["Rb", "6i", 0.6133, 0, 0.3141], ["Tl", "2e", 0, 0, 0.3512], ["Tl", "3g", 0.785, 0, 0.5], ["Tl", "4h", "1/3", "2/3", 0.1542], ["Tl", "6i", 0.2822, 0, 0.409], ["Tl", "6i", 0.6246, 0, 0.1005], ["Tl", "6j", 0.1722, 0.4643, 0]], "relaxed_in": "r²SCAN", "starting_structure": "a calculated one from the Materials Project"}, "ground_state": {"method": "r²SCAN", "program": "our DFT code", "energy_above_hull_meV_per_atom": 0, "magnetic_order": "none"}, "notes_on_the_results": {"notes": ["Within 1.5 eV of the Fermi level the density of states, per eV and atom and averaged over about 0.1 eV, is highest (0.88) at −1.25 eV. It stays above half of that from −1.73 to −0.63 eV, which reaches beyond those 1.5 eV. Within 1.5 eV of the Fermi level it is lowest (0.070) at −0.45 eV."]}, "run_times": {"this_property": ["Our DFT code, r²SCAN single point with density of states (42 atoms, 48 k-points, 256-point k-mesh for the density of states): 5.5 min on 16 vCPUs (AMD EPYC)."]}}